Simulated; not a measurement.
{"material": "amorphous Mg₀.₉Ba₀.₁O₁ on monolayer MoS₂", "family": "amorphous insulators on monolayer channels", "design": {"channel": "MoS2", "host": "Mg", "guest": "Ba", "share": 0.1, "nitrogen": 0}, "what": "one periodic stack of amorphous Mg₀.₉Ba₀.₁O₁ and monolayer MoS₂, with two interfaces", "formula": "Ba7Mg63Mo12H8O74S24", "method": "A stack is periodic, with one perfect trigonal prismatic sheet of 12 formula units between the two faces of a film of the insulator. The film was melted and quenched alone by the learned potential PET-MAD, with every mass set to 25 u, and four hydrogens on each face, which extra anions balance (two H₂O in an oxide). Restraints kept it within 21 Å, the anions apart, and each hydrogen on an anion near its face. That potential, with D3's dispersion, laid the sheet on the film and set the stack's height. Then r²SCAN+rVV10 relaxed its atoms for up to about eight steps at Γ, and r²SCAN at one other k-point lined up the sheet and the film's middle by the potentials at their atoms. The insulator's edges are medians over 6 cells of the glass alone, which PET-MAD quenched and r²SCAN relaxed. They are from PBE0 with 1/ε∞ of exact exchange, in one snapshot of PET-MAD's zero-point and 300 K vibrations. The sheet is cut from the 2H crystal, as r²SCAN+rVV10 relaxes that. Its edges are the free sheet's in HSE06, each moved as spin–orbit coupling moves r²SCAN's. The code is our DFT code, but for the crystal, the spin–orbit shifts and the glass's ε∞, which are VASP's.", "check_against_measurements": {"summary": "This method failed its check, against 20 barriers for holes by photoemission on MoS₂ and WS₂ of one or more layers. A change of insulator was 1.31 eV off (root mean square), where 0.5 was allowed and predicting no change gives 1.28. The values were 1.0 eV off, and the worst, one each of TiO₂ and ZnO, 2.5 eV. Three changes of channel on silica were 0.95 eV off, against 0.57. Six conduction edges by internal photoemission were from 0.4 eV too low to 1.4 eV too high. These figures are from before hydrogen was tethered to the anions in the melt. The channel's gap, which the barrier for electrons subtracts, is unchecked, as are the density, the permittivity and the bonds.", "properties": {}}, "caveats": ["The barriers rest on the dipoles of the film's faces, which the potential and the assumed amount of hydrogen set, and the standard errors leave that out. The potential feels no long-range field, and nothing keeps a film unpolarised. So a stack's barriers are for the film's middle, between faces whose own can differ by 2 eV. An insulator that is grown on a sheet may meet it quite differently, and its screening of the sheet's gap isn't included.", "A stack has a gap if r²SCAN gives it over 0.3 eV at its one k-point. The others are averaged in, and the mean is unsound if they are the majority.", "By our own rule, a cell is partly crystallised if its cations' strongest Bragg peak is over half a perfect crystal's. Glassy ones have 0.15 to 0.4 of it, and some lie between.", "The hybrid's gaps of these glasses can miss those of real films by about 2 eV either way. Silica's is 9.9 eV against a measured 8.9 (Afanas'ev and Stesmans, 2000).", "The quick quench leaves defects in some films, such as molecules of water, or silicon with under four anions."], "this_stack": {"electron_barrier_ev": 2.819, "hole_barrier_ev": 0.61, "r2scan_gap_at_one_k_point_ev": 1.037}, "mean_of_all_stacks": {"electron_barrier_ev": 3.234, "hole_barrier_ev": 0.196, "percent_with_a_gap": 68.75}, "partly_crystallised": false, "strongest_bragg_peak_of_the_cations": 0.29, "closest_pair_across_without_hydrogen": {"atoms": "S–O", "angstrom": 2.74}, "hydrogens_on_no_anion": 0, "oxygens_with_two_or_more_hydrogens": 0, "quench_ps": 15.3, "structure_from_learned_potential": {"lattice_angstrom": [[11.0, 0.0, 0.0], [-5.5, 9.526, 0.0], [0.0, 0.0, 26.754]], "sites_fractional": [["Mo", 0.1749, 0.6658, 0.0578], ["S", 0.8427, 0.3319, 0.0004], ["S", 0.8424, 0.3349, 0.1169], ["Mo", 0.3414, 0.9995, 0.0586], ["S", 0.0095, 0.666, 0.9992], ["S", 0.009, 0.6673, 0.1156], ["Mo", 0.1735, 0.1644, 0.0597], ["S", 0.8421, 0.8338, 0.9991], ["S", 0.8415, 0.8314, 0.1133], ["Mo", 0.342, 0.5016, 0.0596], ["S", 0.0103, 0.1678, 0.0007], ["S", 0.007, 0.1658, 0.1173], ["Mo", 0.5088, 0.833, 0.0584], ["S", 0.1756, 0.4984, 0.0008], ["S", 0.1743, 0.5011, 0.117], ["Mo", 0.5098, 0.3322, 0.0589], ["S", 0.1769, 0.002, 0.0002], ["S", 0.1737, 0.997, 0.1168], ["Mo", 0.6736, 0.6654, 0.0569], ["S", 0.3418, 0.3334, 0.0037], ["S", 0.3424, 0.3334, 0.1173], ["Mo", 0.8427, 0.0009, 0.058], ["S", 0.5062, 0.6652, 0.0], ["S", 0.5109, 0.668, 0.1166], ["Mo", 0.6757, 0.1666, 0.0589], ["S", 0.342, 0.8336, 0.0002], ["S", 0.3402, 0.8318, 0.1161], ["Mo", 0.8428, 0.4998, 0.0578], ["S", 0.509, 0.1661, 0.0008], ["S", 0.5085, 0.1658, 0.1168], ["Mo", 0.0101, 0.8331, 0.0571], ["S", 0.674, 0.4975, 0.9996], ["S", 0.6771, 0.5019, 0.1151], ["Mo", 0.0089, 0.3329, 0.059], ["S", 0.6765, 0.0011, 0.0009], ["S", 0.6763, 0.9998, 0.1165], ["Mg", 0.2237, 0.165, 0.5136], ["Mg", 0.2717, 0.6097, 0.4801], ["Mg", 0.9755, 0.9354, 0.3672], ["Mg", 0.1019, 0.286, 0.4058], ["O", 0.8163, 0.5002, 0.393], ["Mg", 0.7351, 0.6243, 0.5155], ["O", 0.3479, 0.944, 0.4183], ["O", 0.6374, 0.2912, 0.2819], ["Mg", 0.6867, 0.7351, 0.3125], ["O", 0.3229, 0.317, 0.792], ["Mg", 0.0854, 0.5224, 0.7191], ["Mg", 0.7662, 0.2999, 0.5375], ["O", 0.9627, 0.8175, 0.4301], ["O", 0.1121, 0.7144, 0.7001], ["Ba", 0.7337, 0.3792, 0.653], ["Mg", 0.0913, 0.8822, 0.5542], ["O", 0.4103, 0.7273, 0.5331], ["Mg", 0.3618, 0.5282, 0.3504], ["Mg", 0.0446, 0.7422, 0.6381], ["Mg", 0.9934, 0.5235, 0.4256], ["O", 0.9464, 0.0822, 0.4153], ["Mg", 0.7231, 0.7853, 0.756], ["O", 0.1486, 0.4747, 0.8375], ["Mg", 0.951, 0.6216, 0.3362], ["Mg", 0.9231, 0.7419, 0.2494], ["Mg", 0.54, 0.0597, 0.3813], ["Mg", 0.1191, 0.6336, 0.8236], ["O", 0.0177, 0.0946, 0.5232], ["Mg", 0.4609, 0.8292, 0.2791], ["O", 0.9818, 0.1823, 0.6223], ["Mg", 0.1794, 0.3183, 0.7491], ["O", 0.1635, 0.7558, 0.5826], ["O", 0.2538, 0.5129, 0.7293], ["Mg", 0.6065, 0.8415, 0.8459], ["Mg", 0.7384, 0.3345, 0.3466], ["O", 0.9743, 0.2292, 0.7606], ["Ba", 0.6631, 0.4485, 0.8164], ["Mg", 0.5782, 0.1218, 0.7409], ["O", 0.7314, 0.8099, 0.3807], ["O", 0.316, 0.3177, 0.8906], ["Mg", 0.0538, 0.3865, 0.615], ["O", 0.6201, 0.9695, 0.4248], ["Mg", 0.515, 0.3389, 0.5428], ["Mg", 0.8813, 0.1793, 0.6871], ["O", 0.6339, 0.032, 0.7934], ["O", 0.9544, 0.075, 0.3133], ["Mg", 0.0161, 0.2938, 0.5082], ["Mg", 0.3916, 0.6657, 0.7725], ["Mg", 0.8148, 0.0499, 0.7796], ["O", 0.5461, 0.2474, 0.3887], ["O", 0.5481, 0.7365, 0.7228], ["O", 0.7166, 0.8693, 0.6034], ["Ba", 0.5508, 0.4225, 0.2318], ["Mg", 0.3988, 0.4364, 0.4503], ["O", 0.8734, 0.7396, 0.322], ["O", 0.5275, 0.5369, 0.314], ["O", 0.8189, 0.9646, 0.7134], ["O", 0.1183, 0.6596, 0.3734], ["O", 0.4843, 0.9555, 0.2238], ["O", 0.7304, 0.4418, 0.5068], ["Mg", 0.1343, 0.5385, 0.3206], ["O", 0.585, 0.2226, 0.5735], ["Mg", 0.7599, 0.9901, 0.3588], ["O", 0.2848, 0.169, 0.2684], ["Mg", 0.3105, 0.8242, 0.7139], ["Ba", 0.4719, 0.9796, 0.5024], ["O", 0.5939, 0.5316, 0.4254], ["O", 0.2558, 0.509, 0.6092], ["Mg", 0.5974, 0.1091, 0.8527], ["O", 0.5525, 0.9434, 0.8916], ["Ba", 0.0528, 0.9701, 0.7235], ["O", 0.2342, 0.4066, 0.4934], ["O", 0.208, 0.9827, 0.4992], ["O", 0.9351, 0.4456, 0.3071], ["O", 0.0725, 0.9441, 0.6233], ["O", 0.7856, 0.2898, 0.8563], ["Mg", 0.6433, 0.3889, 0.4424], ["O", 0.1444, 0.9854, 0.8154], ["Mg", 0.1465, 0.8351, 0.4439], ["O", 0.5849, 0.3132, 0.7323], ["Mg", 0.7858, 0.6716, 0.3999], ["Mg", 0.8235, 0.3833, 0.2452], ["Mg", 0.6133, 0.1035, 0.272], ["O", 0.6571, 0.8949, 0.2937], ["Mg", 0.2725, 0.994, 0.3051], ["O", 0.4392, 0.9701, 0.3197], ["Mg", 0.3821, 0.22, 0.7428], ["O", 0.9545, 0.3905, 0.6726], ["Mg", 0.3263, 0.7765, 0.3761], ["Mg", 0.8108, 0.1453, 0.438], ["Mg", 0.9306, 0.2519, 0.3122], ["O", 0.4127, 0.2697, 0.477], ["O", 0.5459, 0.5396, 0.554], ["O", 0.1343, 0.3627, 0.3347], ["O", 0.4476, 0.1428, 0.8308], ["O", 0.9037, 0.7139, 0.5591], ["Ba", 0.3935, 0.0539, 0.6305], ["O", 0.417, 0.8388, 0.6515], ["Mg", 0.5113, 0.3991, 0.3624], ["O", 0.8533, 0.6673, 0.667], ["O", 0.2917, 0.7744, 0.7869], ["Mg", 0.0086, 0.6052, 0.5389], ["O", 0.4854, 0.6429, 0.8302], ["Mg", 0.8535, 0.0556, 0.5684], ["Mg", 0.9608, 0.3557, 0.8107], ["O", 0.1866, 0.0442, 0.3609], ["O", 0.96, 0.5129, 0.7748], ["Mg", 0.3357, 0.132, 0.4145], ["O", 0.8178, 0.5509, 0.2267], ["O", 0.0046, 0.7015, 0.8641], ["Mg", 0.3092, 0.9573, 0.8022], ["Mg", 0.626, 0.9037, 0.6728], ["O", 0.8445, 0.8582, 0.2265], ["Mg", 0.1689, 0.1933, 0.3222], ["O", 0.1282, 0.8205, 0.2664], ["O", 0.1167, 0.6545, 0.4772], ["O", 0.7586, 0.1712, 0.3595], ["Mg", 0.1478, 0.16, 0.624], ["Mg", 0.9132, 0.9427, 0.4694], ["Mg", 0.3361, 0.4483, 0.5581], ["Mg", 0.8282, 0.0151, 0.2541], ["O", 0.3872, 0.6416, 0.4182], ["Mg", 0.2861, 0.1726, 0.8437], ["O", 0.3312, 0.6656, 0.3143], ["Mg", 0.9469, 0.8354, 0.8322], ["Ba", 0.4367, 0.5153, 0.6725], ["O", 0.2392, 0.2215, 0.6935], ["O", 0.817, 0.1909, 0.2487], ["O", 0.3123, 0.2591, 0.5779], ["O", 0.9673, 0.4141, 0.5556], ["Mg", 0.5964, 0.7748, 0.4333], ["O", 0.7191, 0.7924, 0.4928], ["Mg", 0.3174, 0.4592, 0.8461], ["O", 0.9796, 0.3436, 0.4402], ["O", 0.6744, 0.1117, 0.6807], ["O", 0.7899, 0.1455, 0.5139], ["O", 0.8385, 0.7056, 0.7764], ["Mg", 0.9241, 0.6373, 0.7323], ["Mg", 0.8448, 0.7974, 0.6184], ["O", 0.3136, 0.3329, 0.3868], ["Mg", 0.3079, 0.7062, 0.598], ["Mg", 0.5913, 0.7454, 0.5498], ["O", 0.3627, 0.0251, 0.7293], ["O", 0.799, 0.8982, 0.8226], ["H", 0.5098, 0.9507, 0.19], ["H", 0.8173, 0.8363, 0.192], ["H", 0.1788, 0.8048, 0.2402], ["H", 0.2395, 0.1404, 0.2364], ["H", 0.8206, 0.3194, 0.8897], ["H", 0.023, 0.7087, 0.8994], ["H", 0.5059, 0.9107, 0.9228], ["H", 0.3114, 0.3163, 0.9263]]}, "structure_after_r2scan": {"lattice_angstrom": [[11.0, 0.0, 0.0], [-5.5, 9.526, 0.0], [0.0, 0.0, 26.754]], "sites_fractional": [["Mo", 0.2264, 0.6209, 0.0584], ["S", 0.8942, 0.2882, 0.9997], ["S", 0.8936, 0.2885, 0.1167], ["Mo", 0.394, 0.955, 0.0581], ["S", 0.0603, 0.6212, 0.9998], ["S", 0.0594, 0.6205, 0.1171], ["Mo", 0.2265, 0.1203, 0.0583], ["S", 0.894, 0.7877, 0.0001], ["S", 0.8942, 0.7861, 0.1169], ["Mo", 0.3935, 0.4544, 0.0584], ["S", 0.0596, 0.1206, 0.0002], ["S", 0.0604, 0.1212, 0.1171], ["Mo", 0.5612, 0.7885, 0.0584], ["S", 0.2272, 0.4551, 0.0002], ["S", 0.2269, 0.4547, 0.117], ["Mo", 0.5613, 0.2888, 0.0576], ["S", 0.2271, 0.9545, 0.9997], ["S", 0.2278, 0.9544, 0.1168], ["Mo", 0.7275, 0.6203, 0.0583], ["S", 0.3937, 0.2876, 0.0], ["S", 0.3934, 0.2868, 0.1164], ["Mo", 0.8937, 0.954, 0.0587], ["S", 0.5604, 0.6211, 1.0], ["S", 0.5611, 0.6214, 0.1168], ["Mo", 0.7278, 0.1218, 0.0581], ["S", 0.3937, 0.7872, 0.0003], ["S", 0.3936, 0.7878, 0.1165], ["Mo", 0.8931, 0.4547, 0.0582], ["S", 0.5611, 0.1221, 0.9996], ["S", 0.5617, 0.1229, 0.1161], ["Mo", 0.0608, 0.7876, 0.0584], ["S", 0.7275, 0.4551, 0.9991], ["S", 0.7273, 0.4545, 0.1168], ["Mo", 0.0605, 0.2883, 0.0585], ["S", 0.7281, 0.9545, 0.0001], ["S", 0.7273, 0.9558, 0.117], ["Mg", 0.2005, 0.1795, 0.5132], ["Mg", 0.2778, 0.6409, 0.4794], ["Mg", 0.9564, 0.9386, 0.3618], ["Mg", 0.0804, 0.2855, 0.3996], ["O", 0.8004, 0.4998, 0.3905], ["Mg", 0.7274, 0.6335, 0.5139], ["O", 0.3285, 0.9533, 0.4208], ["O", 0.6209, 0.3005, 0.2742], ["Mg", 0.6763, 0.7489, 0.3044], ["O", 0.3191, 0.3312, 0.798], ["Mg", 0.0794, 0.5339, 0.7221], ["Mg", 0.7522, 0.3122, 0.5395], ["O", 0.9458, 0.8125, 0.4204], ["O", 0.11, 0.7297, 0.7037], ["Ba", 0.7251, 0.3964, 0.6558], ["Mg", 0.0829, 0.8904, 0.5563], ["O", 0.4129, 0.756, 0.5343], ["Mg", 0.3748, 0.5653, 0.3539], ["Mg", 0.0437, 0.7556, 0.6409], ["Mg", 0.9771, 0.5231, 0.426], ["O", 0.9324, 0.0794, 0.4105], ["Mg", 0.72, 0.8008, 0.7584], ["O", 0.136, 0.4883, 0.8455], ["Mg", 0.9366, 0.6245, 0.3373], ["Mg", 0.9054, 0.7399, 0.2438], ["Mg", 0.5261, 0.0693, 0.3795], ["Mg", 0.1108, 0.6474, 0.8278], ["O", 0.0005, 0.138, 0.516], ["Mg", 0.4326, 0.8343, 0.2771], ["O", 0.9779, 0.1963, 0.6251], ["Mg", 0.1761, 0.3304, 0.753], ["O", 0.1611, 0.7727, 0.5835], ["O", 0.2474, 0.5258, 0.735], ["Mg", 0.6034, 0.8514, 0.8514], ["Mg", 0.7176, 0.3419, 0.3404], ["O", 0.9712, 0.2456, 0.7643], ["Ba", 0.6686, 0.4666, 0.8197], ["Mg", 0.5776, 0.1393, 0.7443], ["O", 0.7122, 0.8158, 0.3739], ["O", 0.2697, 0.3102, 0.8982], ["Mg", 0.0455, 0.3999, 0.6166], ["O", 0.6242, 0.9963, 0.4235], ["Mg", 0.5011, 0.3496, 0.5416], ["Mg", 0.8756, 0.1944, 0.6896], ["O", 0.6348, 0.0561, 0.7976], ["O", 0.9259, 0.0668, 0.3051], ["Mg", 0.0312, 0.3363, 0.5077], ["Mg", 0.385, 0.6768, 0.7791], ["Mg", 0.8112, 0.0651, 0.7835], ["O", 0.5248, 0.2543, 0.3849], ["O", 0.5414, 0.7505, 0.729], ["O", 0.7148, 0.8841, 0.6044], ["Ba", 0.5295, 0.43, 0.2316], ["Mg", 0.3857, 0.4427, 0.4517], ["O", 0.8553, 0.7342, 0.3158], ["O", 0.5193, 0.547, 0.3121], ["O", 0.8134, 0.9803, 0.7171], ["O", 0.102, 0.654, 0.3724], ["O", 0.4526, 0.9686, 0.2244], ["O", 0.7113, 0.445, 0.5041], ["Mg", 0.1157, 0.5318, 0.3186], ["O", 0.5746, 0.2447, 0.5779], ["Mg", 0.7441, 0.0023, 0.3563], ["O", 0.2686, 0.183, 0.2612], ["Mg", 0.3085, 0.8374, 0.7186], ["Ba", 0.4757, 0.0029, 0.5023], ["O", 0.5768, 0.5354, 0.4232], ["O", 0.2485, 0.5263, 0.611], ["Mg", 0.5949, 0.1246, 0.8582], ["O", 0.5674, 0.9643, 0.899], ["Ba", 0.0478, 0.9824, 0.7246], ["O", 0.239, 0.4441, 0.4955], ["O", 0.1359, 0.9829, 0.4935], ["O", 0.9168, 0.4541, 0.3002], ["O", 0.0682, 0.9589, 0.624], ["O", 0.7818, 0.307, 0.8616], ["Mg", 0.634, 0.3966, 0.4383], ["O", 0.1372, 0.9979, 0.8177], ["Mg", 0.1251, 0.8357, 0.4429], ["O", 0.5835, 0.3301, 0.7379], ["Mg", 0.7619, 0.6737, 0.3936], ["Mg", 0.8061, 0.3881, 0.2382], ["Mg", 0.6032, 0.1089, 0.2729], ["O", 0.6297, 0.9026, 0.2881], ["Mg", 0.2576, 0.0075, 0.2995], ["O", 0.4069, 0.965, 0.3217], ["Mg", 0.3796, 0.2374, 0.7468], ["O", 0.9481, 0.4064, 0.6746], ["Mg", 0.307, 0.7884, 0.3731], ["Mg", 0.8132, 0.1332, 0.4522], ["Mg", 0.9034, 0.251, 0.3027], ["O", 0.3872, 0.2683, 0.4764], ["O", 0.5393, 0.5559, 0.5523], ["O", 0.0959, 0.3476, 0.3284], ["O", 0.4376, 0.1511, 0.8408], ["O", 0.895, 0.7204, 0.5595], ["Ba", 0.3971, 0.0677, 0.6348], ["O", 0.413, 0.8487, 0.6557], ["Mg", 0.4843, 0.4038, 0.3618], ["O", 0.8521, 0.6842, 0.669], ["O", 0.2863, 0.7881, 0.7922], ["Mg", 0.0049, 0.6179, 0.5406], ["O", 0.4718, 0.6533, 0.8391], ["Mg", 0.8475, 0.0779, 0.5692], ["Mg", 0.9538, 0.3689, 0.8149], ["O", 0.1725, 0.0615, 0.3548], ["O", 0.9535, 0.5261, 0.7782], ["Mg", 0.3144, 0.1332, 0.4124], ["O", 0.8074, 0.5551, 0.2118], ["O", 0.9917, 0.7124, 0.8675], ["Mg", 0.305, 0.9731, 0.8062], ["Mg", 0.6224, 0.9186, 0.676], ["O", 0.7872, 0.8271, 0.2261], ["Mg", 0.1375, 0.1928, 0.3123], ["O", 0.1142, 0.8505, 0.2544], ["O", 0.1042, 0.6604, 0.4773], ["O", 0.7194, 0.1663, 0.3409], ["Mg", 0.1463, 0.1776, 0.6275], ["Mg", 0.9331, 0.9518, 0.4676], ["Mg", 0.3319, 0.4678, 0.5598], ["Mg", 0.7982, 0.0101, 0.2473], ["O", 0.3888, 0.6805, 0.4166], ["Mg", 0.2756, 0.1828, 0.8487], ["O", 0.3113, 0.6654, 0.3115], ["Mg", 0.9411, 0.8496, 0.8344], ["Ba", 0.4277, 0.5366, 0.675], ["O", 0.238, 0.2384, 0.6971], ["O", 0.7988, 0.1932, 0.2373], ["O", 0.2976, 0.273, 0.577], ["O", 0.9555, 0.4247, 0.5569], ["Mg", 0.5976, 0.7997, 0.4317], ["O", 0.7225, 0.8097, 0.4905], ["Mg", 0.3019, 0.4675, 0.8527], ["O", 0.9625, 0.341, 0.4405], ["O", 0.6671, 0.1258, 0.6829], ["O", 0.7468, 0.1398, 0.5208], ["O", 0.8344, 0.7199, 0.7785], ["Mg", 0.9198, 0.6508, 0.7345], ["Mg", 0.8402, 0.8086, 0.6183], ["O", 0.2971, 0.3635, 0.387], ["Mg", 0.3082, 0.7255, 0.5991], ["Mg", 0.5933, 0.7665, 0.5484], ["O", 0.3615, 0.041, 0.7344], ["O", 0.7928, 0.9103, 0.8262], ["H", 0.4862, 0.9713, 0.1911], ["H", 0.7365, 0.7884, 0.1955], ["H", 0.1704, 0.8422, 0.2284], ["H", 0.2279, 0.1487, 0.2287], ["H", 0.8219, 0.3419, 0.8942], ["H", 0.0119, 0.7223, 0.9027], ["H", 0.495, 0.9175, 0.9235], ["H", 0.2094, 0.2872, 0.9267]]}, "definitions": "The barrier for holes is the channel's valence edge less the insulator's, and that for electrons is the insulator's conduction edge less the channel's. By our own rule, the glass's valence edge passes over one filled level for every 20 anions, which in oxides usually puts it 0.2 to 0.7 eV under the highest, and with nitrogen can put it further. Its conduction edge passes over up to as many empty levels that are spread over fewer than ten atoms.", "run_times": ["r²SCAN and HSE06 on the channel in our DFT code, 2 runs (3 to 12 atoms): 8 to 30 s each on 16 vCPUs (AMD EPYC, Intel Xeon).", "melt, quench and vibrations of the glass with PET-MAD, 6 runs (126 atoms): 1,960 to 3,613 s each on 4 vCPUs (AMD EPYC).", "r²SCAN relaxation of the glass in our DFT code, 6 runs (126 atoms): 153 to 312 s each on 16 vCPUs (AMD EPYC, Intel Xeon).", "levels of the glass in our DFT code, once with HSE06 and twice with dielectric-dependent PBE0, 6 runs (126 atoms): 444 to 692 s each on 16 vCPUs (AMD EPYC).", "melt and quench of the film with PET-MAD, 16 runs (152 atoms): 1,281 to 3,345 s each on 4 vCPUs (AMD EPYC, Intel Xeon).", "relaxation of the sheet on the film with PET-MAD and D3, 16 runs (188 atoms): 494 to 800 s each on 4 vCPUs (AMD EPYC).", "r²SCAN+rVV10 relaxation of the stack in our DFT code, 16 runs (188 atoms): 93 to 398 s each on 16 vCPUs (AMD EPYC, Intel Xeon)."]}